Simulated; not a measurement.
{"formula": "MnPd", "space_group": "P4/mmm", "property": "relaxed structure and ground state", "method": {"name": "r²SCAN+rVV10", "program": "dft", "in_general": "The crystal is relaxed with density functional theory in a plane-wave PAW code, using r²SCAN+rVV10, with spin. That is r²SCAN, a meta-GGA functional, with the nonlocal rVV10 term for dispersion forces. DFT starts from a learned potential's guess (PET-MAD or PET-OMat) where that lies near the starting structure, and from the starting structure too where the guess goes far. A few collinear magnetic orders are tried wherever a moment survives, and the relaxation keeps the starting symmetry unless such an order lowers it. All this is at 0 K, for perfectly ordered crystals, without zero-point energy, spin–orbit coupling or a Hubbard U.", "caveats": ["In our tests, without rVV10, r²SCAN made most magnetic metals' net moments too large, a few by over half. A weak moment can be several times too large, and even a large one may not be real."]}, "notes": ["In our tests, without rVV10, r²SCAN made most magnetic metals' net moments too large, a few by over half. A weak moment can be several times too large, and even a large one may not be real."], "values": {"volume_Å3_per_atom": 14.49, "density_g_per_cm3": 9.25, "formation_energy_eV_per_atom": -0.544, "cohesive_energy_eV_per_atom": 4.5, "band_gap_eV": 0.0, "magnetic_order": "antiferromagnetic", "net_spin_moment_μB_per_formula_unit": 0.0, "largest_atomic_spin_moment_μB": 4.09}, "structure": {"cell": {"a": 2.83, "c": 3.617}, "sites": [["Mn", "1a", 0, 0, 0], ["Pd", "1d", 0.5, 0.5, 0.5]], "relaxed_in": "r²SCAN+rVV10", "starting_structure": "a calculated one from the Materials Project", "before_relaxation": {"space_group": "Pm-3m", "cell": {"a": 3.11}, "sites": [["Mn", "1a", 0, 0, 0], ["Pd", "1b", 0.5, 0.5, 0.5]]}}, "measured": ["Measured at an unlisted temperature: a = 2.877 Å and c = 3.585 Å (Philosophical Magazine, Serie 8 16, 1063, 1967; COD 1522067). The relaxed volume is 2.4% smaller."], "notes_on_the_results": {"notes": ["Relaxed MnPd: space group P4/mmm, 2 atoms in the primitive cell, 14.49 Å³ per atom, 9.25 g/cm³", "The crystal began in space group Pm-3m with 2 atoms in the primitive cell, and lost some of that symmetry.", "Neighbours: Mn has 8 Pd at 2.70 Å and 4 Mn at 2.83 Å [cuboctahedron]. Pd has 8 Mn at 2.70 Å and 4 Pd at 2.83 Å [cuboctahedron].", "Formation energy: −0.544 eV per atom, from antiferromagnetic δ-Mn (space group Im-3m, lower in r²SCAN+rVV10 than its usual form) and fcc Pd (space group Fm-3m, ferromagnetic in r²SCAN+rVV10, unlike the real metal; the moments lower it by about 10 meV per atom).", "Magnetism: antiferromagnetic, with no net moment. Spins are opposed in all of the Mn–Mn pairs at 2.83 Å and in none at 3.62 Å. The spins form alternating (110) layers, 2.0 Å apart. The moments within atomic spheres, whose radii are about 0.4 of each atom's shortest bond and so grow with it, are Mn ±4.09 μB.", "This is the lowest state found from six collinear starts. On the structure relaxed from parallel spins, rougher runs with fewer k-points give the states these energies in meV per Mn, by the share of Mn–Mn pairs that are opposed: all at 3.10 Å, −8.8; parallel, 0; this order (2/3 at 3.10 Å), +5.6; half at 3.10 Å, +8.7. With each relaxed and with the full k-points, this state lies 182 meV per Mn below parallel spins. The order that is lowest in the list ends 169 meV per Mn above this one. The list leaves out further states, from +18.0 up.", "This order ends lower than in the list, after a relaxation that strains the crystal by up to 15.5%.", "Band gap (r²SCAN+rVV10): none, so it is a metal. Its electrons could fill whole bands, but these overlap the next by at least 1.79 eV. The density of states at the Fermi level, averaged over about 0.1 eV, is 0.11 per eV per atom."]}, "run_times": {"this_calculation": ["r²SCAN+rVV10 single point, 8 runs (spin-polarised): from 2 s (2 atoms, 500 k-points) to 24 s (4 atoms, 1,024 k-points, light settings) on 4 vCPUs, summing to 61 s.", "r²SCAN+rVV10 single point (8 atoms, 512 k-points, spin-polarised, light settings): 8 s on 16 vCPUs (AMD EPYC).", "r²SCAN+rVV10 relaxation, 4 runs (spin-polarised): from 14 s (2 atoms, 3,456 k-points, 4 steps) to 2.4 min (4 atoms, 640 k-points, 8 steps) on 4 vCPUs, summing to 3.6 min.", "r²SCAN+rVV10 relaxation, 5 runs (spin-polarised): from 15 s (2 atoms, 6,750 k-points, 4 steps) to 51 s (4 atoms, 3,388 k-points, 8 steps) on 16 vCPUs, summing to 2.5 min.", "r²SCAN+rVV10 single point with band energies (4 atoms, 3,528 k-points, bands at 328 k-points, spin-polarised): 13 s on 16 vCPUs (Intel Xeon).", "Together these used 64 vCPU-minutes."]}}